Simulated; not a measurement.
{"formula": "Rb3KAg2P2", "space_group": "Pm", "property": "electric field gradients and quadrupole couplings", "method": {"name": "r²SCAN+rVV10", "program": "dft", "known_error": "In our tests on 74 crystals, 83 quadrupole couplings of various elements lay typically 10% from the measured ones, and within 25% four times in five, though small ones can be far off."}, "notes": ["The gradients are for atoms at rest. Vzz is the tensor's principal value of largest size. A coupling is the size of eQVzz/h, for the isotope's tabulated quadrupole moment Q (Stone, IAEA, INDC(NDS)-0833, 2021). A site's number counts its element's sites in the structure's order.", "The remaining notes are on the crystal's structure and ground state.", "The gap in r²SCAN+rVV10 is typically 20 to 30% too narrow, by our tests."], "caution": "Some of these results are doubtful; see the notes after them.", "values": {"sites": {"Rb1": {"Vzz_1e21_V_per_m2": -3.66, "asymmetry": 0.31, "isotope": "87Rb", "quadrupole_coupling_size_MHz": 11.8, "highest_NQR_line_MHz": 6.0}, "Rb2": {"Vzz_1e21_V_per_m2": -3.24, "asymmetry": 0.02, "isotope": "87Rb", "quadrupole_coupling_size_MHz": 10.4, "highest_NQR_line_MHz": 5.22}, "Rb3": {"Vzz_1e21_V_per_m2": -3.31, "asymmetry": 0.34, "isotope": "87Rb", "quadrupole_coupling_size_MHz": 10.7, "highest_NQR_line_MHz": 5.45}, "K": {"Vzz_1e21_V_per_m2": -1.14, "asymmetry": 0.05, "Vzz_axis": "along its bonds to P and Rb", "isotope": "39K", "quadrupole_coupling_size_MHz": 1.67, "highest_NQR_line_MHz": 0.834}, "Ag": {"Vzz_1e21_V_per_m2": -23.0, "asymmetry": 0.15}, "P1": {"Vzz_1e21_V_per_m2": -3.03, "asymmetry": 0.24}, "P2": {"Vzz_1e21_V_per_m2": -2.18, "asymmetry": 0.93}}}, "structure": {"cell": {"a": 6.329, "b": 5.991, "c": 6.472, "beta": 104.67}, "sites": [["Rb", "1a", 0, 0, 0], ["Rb", "1a", 0.3449, 0, 0.6625], ["Rb", "1b", 0.0735, 0.5, 0.3765], ["K", "1b", 0.7289, 0.5, 0.7102], ["Ag", "2c", 0.5381, 0.25, 0.1908], ["P", "1a", 0.7809, 0, 0.4412], ["P", "1b", 0.3002, 0.5, 0.9363]], "relaxed_in": "r²SCAN+rVV10", "starting_structure": "a calculated one from the Open Quantum Materials Database"}, "ground_state": {"method": "r²SCAN+rVV10", "program": "dft", "energy_above_hull_meV_per_atom": 4, "magnetic_order": "none"}, "notes_on_the_results": {"notes": ["Where the asymmetry is near 1, Vzz's sign and axis say little."]}, "run_times": {"this_property": ["r²SCAN+rVV10 single point with electric field gradients (8 atoms, 160 k-points): 38 s on 4 vCPUs (Intel Xeon)."]}}